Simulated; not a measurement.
{"formula": "Ba3PuRe2N8", "space_group": "P-3m1", "property": "altermagnetism and spin splitting", "method": {"name": "r²SCAN", "program": "dft", "known_error": "Its classing of a given order agreed with a second analysis for all 137 antiferromagnets in our tests, so it is as sure as the calculated order and structure."}, "notes": ["These values belong to the calculated collinear order, which may well not be the real one, and another order would have others.", "The values leave out spin–orbit coupling.", "The remaining notes are on the crystal's structure and ground state.", "A partly filled 5f shell has several states in r²SCAN, and a calculation can end in one that is up to 0.1 eV per atom above the lowest, with another gap and another ranking of the magnetic orders.", "The moments on plutonium are the spins alone, without the orbital moment, which opposes the spin and is usually as large or larger. The real moments on plutonium, and their order, may be quite different, or they may vanish.", "r²SCAN puts the filled 5f levels of plutonium too high and the empty ones too low, so the real gap may be much wider than r²SCAN's.", "r²SCAN can choose the wrong magnetic order, or give one to a crystal that really has none."], "caution": "The crystal's structure or ground state is in some doubt; see the notes after the results.", "values": {"is_altermagnet": false, "largest_spin_moment_within_a_sphere_μB": 3.56}, "structure": {"cell": {"a": 6.078, "c": 7.771}, "sites": [["Ba", "1a", 0, 0, 0], ["Ba", "2d", "1/3", "2/3", 0.3281], ["Pu", "1b", 0, 0, 0.5], ["Re", "2d", "1/3", "2/3", 0.7703], ["N", "2d", "1/3", "2/3", 0.9956], ["N", "6i", 0.1708, 0.8292, 0.6856]], "relaxed_in": "r²SCAN", "starting_structure": "a calculated one from the Alexandria database"}, "ground_state": {"method": "r²SCAN", "program": "dft", "energy_above_hull_meV_per_atom": 0, "magnetic_order": "antiferromagnetic", "kind_of_order_is_decided_in_this_method": false}, "notes_on_the_results": {"notes": ["In the calculated order, spins are opposed in 2/3 of the Pu–Pu pairs at 6.08 Å and in none at 7.77 Å. The real crystal's pattern can be another.", "It isn't an altermagnet, since a translation takes one spin's atoms to the other's, which makes the two spins' bands the same at every k-point. None of the orders that were searched is one.", "The remaining notes are on the crystal's structure and ground state.", "The magnetic order is undecided, since the lowest states are too close to rank with confidence.", "The gap depends on the order: in r²SCAN and on the same k-points, another state, with a net moment of 4.0 μB per formula unit, has a gap that is 0.14 eV narrower."]}}